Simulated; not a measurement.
{"formula": "LaRu2Si2", "space_group": "I4/mmm", "property": "surface energy and work function", "of": {"face": "(1 0 1)", "termination": "Si, with Ru at 0.42 Å beneath it as cut"}, "method": {"name": "r²SCAN on a slab", "program": "dft", "known_error": "In our r²SCAN tests, work functions were 0.2 eV too low on average and up to 0.7 (37 faces of 16 crystals), and five elements' mean surface energies within 21% of measurement; compounds' are untested."}, "notes": ["The surface stress is rough: in our test on one face of a metal, it went from 0.8 to 1.9 N/m with the mesh and the thickness.", "The cut breaks 17.4 La–Si (3.31 Å), 8.7 La–Ru (3.27 Å), 8.7 Ru–Ru (2.99 Å) and 8.7 Ru–Si (2.38 Å) bonds per nm², for the two new faces together.", "The slab is bare and stoichiometric. A learned potential (PET-OMat) chose its cut and starting positions, from which r²SCAN relaxed it. A reconstruction may have been missed, and no other thickness was tried."], "structure": {"cell": {"a": 4.228, "c": 10}, "sites": [["La", "2a", 0, 0, 0], ["Ru", "4d", 0, 0.5, 0.25], ["Si", "4e", 0, 0, 0.3583]], "relaxed_in": "r²SCAN", "starting_structure": "a calculated one from the Materials Project", "slab": {"atoms": 20, "thickness_A": 15.6, "surface_cell": {"a": 4.23, "b": 5.83, "gamma": 111.3}}}, "values": {"surface_energy_J_per_m2": 2.11, "work_function_eV": 4.59, "tensile_surface_stress_averaged_over_directions_N_per_m": 1.4, "outer_atoms_move_out_from_slab_middle_A": {"Si": -0.06}}, "ground_state": {"method": "r²SCAN", "program": "dft", "energy_above_hull_meV_per_atom": 0, "magnetic_order": "none"}, "notes_on_the_results": {"notes": ["Another cut of this face gives 2.19 J/m²."]}, "run_times": {"this_property": ["The learned potential PET-OMat, first guess at the structure, which DFT may not use (5 atoms): 12 s on 4 vCPUs (AMD EPYC).", "The learned potential PET-OMat, screening and relaxations of candidate slabs, 3 runs (at most 112 atoms): from 32 s (1 face) to 75 s (12 faces) on 16 vCPUs, summing to 2.4 min.", "r²SCAN relaxation in a fixed cell (15 atoms, 81 k-points, cell with vacuum, 5 steps): 36 s on 4 vCPUs (Intel Xeon 6975P-C).", "r²SCAN relaxation in a fixed cell, 4 runs (cell with vacuum): from 19 s (30 atoms, 49 k-points, 4 steps) to 60 s (40 atoms, 35 k-points, 6 steps) on 16 vCPUs (AMD EPYC), summing to 2.6 min.", "r²SCAN single point, 6 runs: from 13 s (5 atoms, 13×13×13 k-mesh) to 2.4 min (30 atoms, 100 k-points, cell with vacuum) on 4 vCPUs, summing to 6.0 min.", "r²SCAN single point, 4 runs: from 32 s (20 atoms, 169 k-points, cell with vacuum) to 1.9 min (40 atoms, 70 k-points, cell with vacuum) on 16 vCPUs (AMD EPYC), summing to 3.8 min.", "Together these used 2.8 vCPU-hours.", "These runs were for 5 cuts of its faces together."]}}